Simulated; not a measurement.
{"formula": "LaFeSi2", "space_group": "P2_1/m", "property": "relaxed structure and formation energy", "method": {"name": "r²SCAN", "program": "dft", "known_error": "On magnetic metals in our tests, it missed measured formation enthalpies by 0.08 eV per atom and volumes by 2% on average. Its competing phases and elements may have used any of our builds. Put on one zero, their energies agreed within 0.13 meV per atom in nine of ten, but about one magnetic run in fifty ended in another state."}, "notes": ["A learned potential took the relaxation's first steps, and DFT finished it. No distortion of lower symmetry was looked for, except any that an order of spins or orbitals brings, so the crystal may be unstable against one.", "The hull is built from a list of measured and predicted phases of these elements, in the same method. Most of those were relaxed by a learned potential and then loosely by DFT, which in a few left the potential's cell as it was.", "In our tests the cohesive energies of 22 transition metals missed by 0.4 eV per atom on average, and a compound carries its elements' errors in proportion.", "The states at the Fermi level are averaged over about 0.1 eV.", "A label such as Si1 counts that element's sites, in the structure's order.", "The formation energy is relative to double hcp La, ferromagnetic bcc Fe and diamond Si.", "r²SCAN puts the magnetic metals Cr, Fe and Co too low in energy beside many of their compounds, so one that has been made can seem unstable, most of all where that element is among its competing phases. In our tests, the formation energies of CoSb, Co₂P, Zr₂Co, HfCo₂, FeGe, FeSi and Cr₃Si lay about 0.1 to 0.2 eV per atom above measured ones, but those of Pt's alloys with Cr or Fe (CrPt₃, FePt, FePt₃ and Fe₃Pt) lay about as far below.", "r²SCAN can give a metal moments that are too large, or that the real one lacks, and can choose the wrong order."], "caution": "Some of these results are doubtful; see the notes after them.", "structure": {"cell": {"a": 4.433, "b": 4.101, "c": 8.372, "beta": 103.96}, "sites": [["La", "2e", 0.1072, 0.25, 0.2075], ["Fe", "2e", 0.3785, 0.25, 0.6161], ["Si", "2e", 0.4587, 0.25, 0.9083], ["Si", "2e", 0.8161, 0.25, 0.5034]], "relaxed_in": "r²SCAN", "before_relaxation": {"source": "a calculated one from the Alexandria database", "space_group": "P2_1/m", "cell": {"a": 4.409, "b": 4.081, "c": 8.222, "beta": 104.09}, "sites": [["La", "2e", 0.1072, 0.25, 0.2067], ["Fe", "2e", 0.3822, 0.25, 0.6082], ["Si", "2e", 0.4539, 0.25, 0.9029], ["Si", "2e", 0.8237, 0.25, 0.5031]]}}, "values": {"formation_energy_eV_per_atom": -0.572, "energy_above_hull_meV_per_atom": 12, "cohesive_energy_eV_per_atom": 5.06, "band_gap_eV": 0.0, "states_at_fermi_level_per_eV_per_atom": 0.41, "unenhanced_sommerfeld_coefficient_mJ_per_K2_per_mol_of_atoms": 0.96, "density_g_per_cm3": 5.64, "volume_Å3_per_atom": 18.47, "magnetic_order": "antiferromagnetic", "kind_of_order_is_decided_in_this_method": true, "net_moment_μB_per_formula_unit": 0.0, "dimensions_of_bonding": 3, "is_polar": false, "nearest_neighbours_Å": {"Fe–Si": 2.35, "La–Si": 3.06}, "neighbours": {"La": "10 Si at 3.06 to 3.50 Å, 5 Fe (2 at 3.16, 1 at 3.34 and 2 at 3.54 Å) and 2 La at 3.95 Å", "Fe": "5 Si (3 at 2.35, 1 at 2.39 and 1 at 2.44 Å), 3 La (2 at 3.16 and 1 at 3.34 Å) and 2 Fe at 3.19 Å", "Si1": "1 Fe at 2.39 Å, 2 Si at 2.54 Å and 6 La at 3.12 to 3.33 Å", "Si2": "4 Fe (3 at 2.35 and 1 at 2.44 Å), 2 Si at 2.63 Å and 3 La (1 at 3.06 and 2 at 3.13 Å) [1 more La at 3.50 Å]"}, "lowest_mixture_of_other_formulas": [{"formula": "La6Si11", "space_group": "P2_1/c", "share_of_atoms": 0.5, "formation_energy_eV_per_atom": -0.733, "structure_is_by_analogy": true}, {"formula": "LaFe3Si2", "space_group": "P6_3/mmc", "share_of_atoms": 0.441, "formation_energy_eV_per_atom": -0.456, "structure_is_from": "Alexandria"}, {"formula": "FeSi", "space_group": "P2_13", "share_of_atoms": 0.059, "formation_energy_eV_per_atom": -0.276, "structure_is_from": "the Materials Project"}], "energy_above_that_mixture_meV_per_atom": 12}, "notes_on_the_results": {"notes": ["Another structure of this formula, one from the Materials Project in space group Cmcm, lies 8 meV per atom below the crystal. That structure has a formation energy of −0.580 eV per atom and 18.6 Å³ per atom, and is listed with 8 atoms in its primitive cell. On its own mesh of k-points, that structure's gap is zero in r²SCAN. The Materials Project or the COD lists a sample in that space group.", "The relaxed crystal is itself among the listed phases, one built by analogy with a form of SmFeSi₂.", "A non-collinear magnetic order, of which none was calculated, is likely to be lower.", "In its magnetic order, a distortion strains the crystal by up to 0.2% and shifts atoms by up to 0.05 Å, which is averaged out in the structure that is given."]}, "run_times": {"relaxation_and_ground_state": ["The learned potential PET-OMat, first guess at the structure, which DFT may not use (8 atoms): 8 s on 4 vCPUs (AMD EPYC).", "r²SCAN single point, 15 runs (8 atoms): from 14 s (252 k-points, light settings) to 55 s (72 k-points, spin-polarised) on 4 vCPUs (Intel Xeon), summing to 6.9 min.", "r²SCAN single point, 26 runs: from 5 s (8 atoms, 600 k-points) to 1.8 min (32 atoms, 144 k-points, spin-polarised) on 16 vCPUs, summing to 9.2 min.", "r²SCAN relaxation, 5 runs: from 14 s (8 atoms, 270 k-points, 7 steps) to 2.7 min (32 atoms, 75 k-points, spin-polarised, 8 steps) on 16 vCPUs (Intel Xeon), summing to 5.5 min.", "r²SCAN single point with band energies (16 atoms, 288 k-points, bands at 413 k-points, spin-polarised): 2.8 min on 16 vCPUs (Intel Xeon).", "Together these used 5.1 vCPU-hours."]}}